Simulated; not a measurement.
{"title": "SiCl₂(g) + H* → SiHCl₂*, at a surface Sn atom next to Ge on H-covered Ge(001)-2×1", "sort": "insertion in a surface bond", "process": "epitaxy on Ge from the vapour, or its doping, pretreatment or contamination", "equation": "SiCl₂(g) + H* → SiHCl₂*", "surface": "H-covered Ge(001)-2×1: rows of dimers, eight to a cell. Each dangling bond bears H. The site is the two atoms of one dimer (Sn and Ge), which each bear H. The step takes place at the first of those two atoms. In the equation, * marks a group on the surface.", "molecules": ["dichlorosilylene"], "series": [{"series": "insertion in a surface bond, as the site's atoms change (reaction: SiCl₂(g) + H* → SiHCl₂*; crystal: Ge; face: (001)-2×1; cover of the other sites: H)", "what_changes": "the site's atoms", "here": "at a surface Sn atom next to Ge"}, {"series": "insertion in a surface bond, as the reaction changes (crystal: Ge; face: (001)-2×1; cover of the other sites: H; at a surface Sn atom next to Ge)", "what_changes": "the reaction", "here": "SiCl₂(g) + H* → SiHCl₂*"}], "method": {"slab": "The slab has 7 atomic layers, and was built at the bulk's r²SCAN+rVV10 lattice constants. Its lowest two layers are held, as is the underside's ending of H. The top's reconstruction and cover were chosen, and weren't tested against others. For this record DFT relaxed all but the 64 held atoms of the slab's 160 (SnGe₁₁₁H₄₈), in a periodic cell of 16.00 by 16.00 Å at 90° (2.56 nm²) that is 25 Å high.", "dft": "Plane-wave PAW DFT in our DFT code, with a cutoff of 510 eV (around which the plane waves fade out), the single k-point (0.25, 0.25), Gaussian smearing of 0.02 eV and a dipole correction. Each gas is one molecule in a box, at the same cutoff. Structures were converged on r²SCAN+rVV10's own forces, to 0.03 eV/Å unless a doubt says otherwise, by our optimiser, in which a learned potential only chooses the next point. Each energy is then a single point with a search for lower electronic states, magnetic ones included. The values in HSE06-D3(BJ), rev-vdW-DF2, RPBE and ωB97M-V are such single points on r²SCAN+rVV10's structures, and not those methods' own minima or saddles. RPBE has no dispersion term, so can put a state that dispersion binds, as it does a large adsorbed molecule, far too high.", "search": "Paths were searched with the potential PET-MAD (PET-MAD-S 1.6, learned from r²SCAN without spin), with D3(BJ) added. From 1 choice of reacting atoms it relaxed 133 poses with the bonds half made, tried to climb from 20 of them to saddles, and drove the bonds from 10 other starts, and found 29 paths, repeats included. 5 of the lowest paths were then tried in DFT. The record gives one that runs downhill from the gas if there is one, and otherwise the lowest, preferring those without side reactions. Each saddle has a negative curvature in DFT, and was followed down on both sides. A lower path, or another reaction altogether, may exist. Any barrier between the gas and the path's start wasn't searched for in DFT.", "zero_point_terms": "They are harmonic, from the vibrations of 9 atoms at and around the reacting bonds, with all the others held. Each is for r²SCAN+rVV10's own states, and needn't suit a method whose value is between others.", "warnings": "The optimiser's points go through the program's interface for dynamics, which can warn of a trajectory's energy whenever the search jumps to an unrelated structure. A real change of electronic state at a given structure shows against its single point, and is then listed as a doubt."}, "known_errors": ["This sort of step hasn't been checked against measurements. Where 17 of our saddles' energies from the gas were set against experiments, mostly for small molecules on silicon and metals, r²SCAN+rVV10 was off by 0.38 eV on average (70% of their mean size), and too low in 16. On the same structures the error was 0.30 eV (55%) in rev-vdW-DF2, 0.28 eV (51%) in RPBE.", "In 94 random steps of this kind, a second search with two to four times the tries found a path more than 0.1 eV lower, or one with no barrier, in 6, where barriers averaged 1.0 eV. Six slower ones hadn't ended, and neither search can find a mechanism that wasn't among its routes.", "On our structures, mostly of non-metals, VASP's single points repeated 133 of r²SCAN+rVV10's barriers to 0.008 eV on average (1% of their mean size), and 159 reaction energies to 0.012 eV (1%). A finer k-mesh moved such values by under 0.01 eV on average (under 1%), and by 0.17 eV at most.", "Energies are electronic ones, extrapolated to no smearing, with no zero-point, thermal or entropy terms and no spin–orbit coupling. They hold for this slab and coverage, and the slab's size wasn't varied for this case."], "reacting_bonds": {"site_and_mechanism": "the Si atom enters the Sn–H bond", "bonds_to_form": ["Si161–Sn11", "Si161–H159"], "bonds_to_break": ["Sn11–H159"]}, "outcome": "One saddle was found on the path.", "values": [{"quantity": "barrier", "definition": "The energy of the saddle less that of the adsorbed complex. The path itself starts 0.19 eV above the latter, and no barrier between those two was calculated.", "eV": {"r²SCAN+rVV10": 0.49, "HSE06-D3(BJ)": 0.51, "rev-vdW-DF2": 0.54, "RPBE": 0.35, "ωB97M-V": 0.66}, "agreement": "The slab's 4 methods with dispersion span 0.17 eV, or 35% of r²SCAN+rVV10's value.", "zero_point_term_to_add_eV": {"r²SCAN+rVV10": -0.02}}, {"quantity": "saddle's energy from the gas", "definition": "The energy of the saddle less that of the reactants apart. It's negative where the saddle lies below the gas's level.", "eV": {"r²SCAN+rVV10": -0.33, "HSE06-D3(BJ)": -0.44, "rev-vdW-DF2": -0.18, "RPBE": 0.37, "ωB97M-V": 0.03}, "agreement": "The slab's 4 methods with dispersion lie on both sides of zero, and span 0.47 eV, or 142% of r²SCAN+rVV10's value. RPBE, without dispersion, has the opposite sign to r²SCAN+rVV10.", "zero_point_term_to_add_eV": {"r²SCAN+rVV10": 0.02}}, {"quantity": "reverse barrier", "definition": "The energy of the saddle less that of the path's end.", "eV": {"r²SCAN+rVV10": 1.88, "HSE06-D3(BJ)": 1.9, "rev-vdW-DF2": 1.72, "RPBE": 1.72, "ωB97M-V": 2.03}, "agreement": "The slab's 4 methods with dispersion span 0.31 eV, or 16% of r²SCAN+rVV10's value.", "zero_point_term_to_add_eV": {"r²SCAN+rVV10": -0.08}}, {"quantity": "adsorption energy", "definition": "The energy of the adsorbed complex less that of the reactants apart. It's negative where the gas binds, before it reacts. Only places near the reacting sites were searched.", "eV": {"r²SCAN+rVV10": -0.83, "HSE06-D3(BJ)": -0.95, "rev-vdW-DF2": -0.72, "RPBE": 0.02, "ωB97M-V": -0.63}, "agreement": "The slab's 4 methods with dispersion agree on the sign, and span 0.32 eV, or 39% of r²SCAN+rVV10's value.", "zero_point_term_to_add_eV": {"r²SCAN+rVV10": 0.04}}, {"quantity": "reaction energy", "definition": "The energy of the path's end less that of the reactants apart. It's negative where the step releases energy. The product is the minimum in which this path ends, and may not be the lowest.", "eV": {"r²SCAN+rVV10": -2.22, "HSE06-D3(BJ)": -2.34, "rev-vdW-DF2": -1.9, "RPBE": -1.35, "ωB97M-V": -2.0}, "agreement": "The slab's 4 methods with dispersion agree on the sign, and span 0.44 eV, or 20% of r²SCAN+rVV10's value. RPBE, without dispersion, has the same sign as r²SCAN+rVV10.", "zero_point_term_to_add_eV": {"r²SCAN+rVV10": 0.1}}], "rate_constants": {"about": "log₁₀ of rates in s⁻¹ over one saddle at one site, by harmonic transition-state theory. Each takes its method's energies, and r²SCAN+rVV10's quantum vibrations of the atoms that the zero-point terms cover, with those under 50 cm⁻¹ raised to that. The spread is that of the methods with dispersion. It isn't the whole error, since tunnelling, other paths, anharmonic motion and the other atoms' entropy are left out. None is given where a barrier is too low for the theory, or from a molecule that the method binds by under 3kT. They haven't been checked against measurements, and aren't rates of growth or etching.", "tables": [{"of": "From the gas over the saddle. It's for a free site and an ideal gas at 1 Torr, and holds while adsorbed molecules mostly desorb again. None is given where they would mostly fill the site.", "rates": [{"celsius": 300, "log10_per_second": {"r²SCAN+rVV10": 3.7, "HSE06-D3(BJ)": 4.7, "rev-vdW-DF2": 2.3, "RPBE": -2.5, "ωB97M-V": 0.5}, "spread_in_decades": 4.2}, {"celsius": 400, "log10_per_second": {"r²SCAN+rVV10": 3.4, "HSE06-D3(BJ)": 4.2, "rev-vdW-DF2": 2.2, "RPBE": -1.9, "ωB97M-V": 0.7}, "spread_in_decades": 3.5}, {"celsius": 500, "log10_per_second": {"r²SCAN+rVV10": 3.2, "HSE06-D3(BJ)": 3.9, "rev-vdW-DF2": 2.2, "RPBE": -1.5, "ωB97M-V": 0.8}, "spread_in_decades": 3.1}]}, {"of": "From the adsorbed complex over the saddle. The molecule can desorb instead, so this doesn't rank gases by how readily they react.", "rates": [{"celsius": 300, "log10_per_second": {"r²SCAN+rVV10": 8.5, "HSE06-D3(BJ)": 8.4, "rev-vdW-DF2": 8.1, "RPBE": null, "ωB97M-V": 7.0}, "spread_in_decades": 1.5}, {"celsius": 400, "log10_per_second": {"r²SCAN+rVV10": 9.2, "HSE06-D3(BJ)": 9.1, "rev-vdW-DF2": 8.8, "RPBE": null, "ωB97M-V": 7.9}, "spread_in_decades": 1.3}, {"celsius": 500, "log10_per_second": {"r²SCAN+rVV10": 9.6, "HSE06-D3(BJ)": 9.6, "rev-vdW-DF2": 9.3, "RPBE": null, "ωB97M-V": 8.5}, "spread_in_decades": 1.1}]}, {"of": "Backwards from the path's end over the saddle.", "rates": [{"celsius": 300, "log10_per_second": {"r²SCAN+rVV10": -2.8, "HSE06-D3(BJ)": -3.0, "rev-vdW-DF2": -1.4, "RPBE": -1.4, "ωB97M-V": -4.1}, "spread_in_decades": 2.7}, {"celsius": 400, "log10_per_second": {"r²SCAN+rVV10": -0.5, "HSE06-D3(BJ)": -0.6, "rev-vdW-DF2": 0.8, "RPBE": 0.7, "ωB97M-V": -1.6}, "spread_in_decades": 2.4}, {"celsius": 500, "log10_per_second": {"r²SCAN+rVV10": 1.3, "HSE06-D3(BJ)": 1.2, "rev-vdW-DF2": 2.4, "RPBE": 2.4, "ωB97M-V": 0.4}, "spread_in_decades": 2.0}]}]}, "states": {"about": "All of these are r²SCAN+rVV10's, unless a key names another method. An atom's number is its place in the cell, and a bonded neighbour is any atom within about 1.3 times the sum of the covalent radii, which at a saddle can be a mere contact. Energies count from the surface before the step, with any arriving gas far away. An imaginary wavenumber is from DFT's curvature along a direction that the optimiser's model gave, so its size is a lower limit. Stiff vibrations are the harmonic ones above 1300 cm⁻¹, of the atoms around the reacting bonds alone. Bader's charges are left out where their basins were doubtful, and on a slab with covalent bonds between like atoms, where their signs can mislead. Löwdin's are on another scale, and are too positive by the electrons that their orbitals miss, as their mean shows. A slab's gap and edges are those of the whole thin slab at its k-points, surface states and underside included, so they aren't the material's own. Those points omit Γ, so they can overstate even the slab's gap, and serve only to compare states. Where a molecule has no bound empty level, its LUMO is a state of its box. The dipole is the whole cell's, and is positive where its positive end is on top.", "in_order": [{"state": "the surface before the step", "is": "a minimum", "lengths_Å": {"Sn11–H159": 1.72}, "stiff_vibrations_per_cm": [1851, 2052], "bonded_neighbours_Å": {"Sn11": "H159 1.72, Ge23 2.61, Ge27 2.61, Ge12 2.67", "H159": "Sn11 1.72"}, "loewdin_charges_e": {"Sn11": 0.34, "H159": -0.07, "mean of all atoms": 0.03}, "gap_eV": {"r²SCAN+rVV10": 1.78, "HSE06-D3(BJ)": 2.17}, "band_edges_from_the_vacuum_eV": {"r²SCAN+rVV10": {"highest_filled": -5.12, "lowest_empty": -3.34}, "HSE06-D3(BJ)": {"highest_filled": -5.29, "lowest_empty": -3.12}}, "dipole_e_Å": 0.19}, {"state": "the arriving gas", "is": "a molecule of SiCl₂", "bonded_neighbours_Å": {"Si161": "Cl162 2.08, Cl163 2.08"}, "loewdin_charges_e": {"Si161": 0.6, "mean of all atoms": 0.06}, "homo_lumo_gap_eV": {"r²SCAN+rVV10": 3.3, "HSE06-D3(BJ)": 4.12}}, {"state": "the adsorbed complex", "is": "a minimum off the path, the lowest that was found with the gas whole, which may lie at another site", "energy_eV": -0.83, "lengths_Å": {"Si161–H159": 1.71, "Si161–Sn11": 3.37}, "stiff_vibrations_per_cm": [1412, 2060], "bonded_neighbours_Å": {"Sn11": "H159 1.87, Ge27 2.61, Ge23 2.61, Ge12 2.66", "H159": "Si161 1.71, Sn11 1.87", "Si161": "H159 1.71, Cl162 2.14, Cl163 2.14"}, "loewdin_charges_e": {"Sn11": 0.45, "H159": -0.11, "Si161": 0.5, "mean of all atoms": 0.03}, "gap_eV": {"r²SCAN+rVV10": 1.76, "HSE06-D3(BJ)": 2.14}, "dipole_e_Å": -0.01}, {"state": "the path's start", "is": "a minimum", "energy_eV": -0.64, "lengths_Å": {"Si161–Sn11": 3.15, "Si161–H159": 2.52, "Sn11–H159": 1.74}, "other_bonds_since_the_reactants": "Ge10–Si161 formed"}, {"state": "the saddle", "is": "a saddle", "energy_eV": -0.33, "lengths_Å": {"Si161–Sn11": 2.63, "Si161–H159": 1.66, "Sn11–H159": 2.12}, "angles_deg": {"H159–Sn11–Si161": 39, "Sn11–H159–Si161": 87}, "imaginary_wavenumber_per_cm": 303, "stiff_vibrations_per_cm": [1415, 2050], "bonded_neighbours_Å": {"Sn11": "H159 2.12, Ge23 2.60, Ge27 2.60, Ge12 2.73, Si161 2.63", "H159": "Si161 1.66, Sn11 2.12", "Si161": "H159 1.66, Cl163 2.09, Cl162 2.09, Sn11 2.63"}, "loewdin_charges_e": {"Sn11": 0.41, "H159": -0.06, "Si161": 0.46, "mean of all atoms": 0.03}, "gap_eV": {"r²SCAN+rVV10": 1.5, "HSE06-D3(BJ)": 1.91}, "dipole_e_Å": -0.2}, {"state": "the path's end", "is": "a minimum", "energy_eV": -2.22, "lengths_Å": {"Si161–Sn11": 2.58, "Si161–H159": 1.48, "Sn11–H159": 3.54}, "stiff_vibrations_per_cm": [2051, 2224], "bonded_neighbours_Å": {"Sn11": "Si161 2.58, Ge23 2.61, Ge27 2.61, Ge12 2.67", "H159": "Si161 1.48", "Si161": "H159 1.48, Cl162 2.06, Cl163 2.06, Sn11 2.58"}, "loewdin_charges_e": {"Sn11": 0.18, "H159": -0.07, "Si161": 0.76, "mean of all atoms": 0.03}, "gap_eV": {"r²SCAN+rVV10": 1.77, "HSE06-D3(BJ)": 2.16}, "dipole_e_Å": 0.16}]}, "structures": {"about": "Positions in Å of the reacting groups and the atoms that hold them, with the vacuum along +z. The slab is periodic in its plane, so two bonded atoms may be printed a cell apart. The minima and saddles are r²SCAN+rVV10's.", "the path's start": "Ge10 3.19 8.00 15.25; Sn11 8.76 8.00 15.52; Ge12 11.44 8.00 15.38; Ge23 8.10 5.92 14.09; Ge27 8.10 10.08 14.09; H159 8.27 8.00 17.18; Si161 5.81 8.00 16.62; Cl162 5.74 9.64 17.94; Cl163 5.74 6.34 17.91", "the saddle": "Ge10 3.25 8.00 15.35; Sn11 8.63 8.00 15.35; Ge12 11.36 8.00 15.42; Ge23 8.08 5.84 14.01; Ge27 8.08 10.16 14.01; H159 8.27 8.01 17.43; Si161 6.65 8.01 17.08; Cl162 6.24 9.70 18.22; Cl163 6.24 6.33 18.25", "the path's end": "Ge10 3.23 8.00 15.34; Sn11 8.73 8.00 15.51; Ge12 11.40 8.00 15.39; Ge23 8.09 5.93 14.06; Ge27 8.09 10.08 14.06; H159 8.18 8.00 19.00; Si161 7.43 8.00 17.73; Cl162 6.22 9.67 17.76; Cl163 6.21 6.33 17.77"}, "run_times": ["relaxations with the learned potential PET-MAD and D3(BJ) (160 atoms): 27 s on 8 vCPUs (AMD EPYC).", "search for the step's paths with the learned potential PET-MAD and D3(BJ) (163 atoms): 1,991 s on 16 vCPUs (AMD EPYC).", "r²SCAN+rVV10 relaxation in our DFT code, with the learned potential PET-MAD choosing the steps, 4 runs (160 to 163 atoms): 149 to 350 s each on 16 vCPUs (AMD EPYC, Intel Xeon).", "r²SCAN+rVV10 single point in our DFT code, with a search for lower electronic states, 7 runs (160 to 163 atoms): 267 to 1,673 s each on 16 vCPUs (AMD EPYC, Intel Xeon).", "r²SCAN+rVV10 relaxation of a molecule in our DFT code, with the learned potential PET-MAD choosing the steps (3 atoms): 15 s on 8 vCPUs (AMD EPYC).", "r²SCAN+rVV10 single point of a molecule in our DFT code, with a search for lower electronic states (3 atoms): 24 s on 8 vCPUs (AMD EPYC).", "r²SCAN+rVV10 search for saddles and their ends in our DFT code, with the learned potential PET-MAD choosing the steps (163 atoms): 3,020 s on 16 vCPUs (AMD EPYC).", "rev-vdW-DF2 single point of a molecule in our DFT code, with a search for lower electronic states (3 atoms): 11 s on 8 vCPUs (AMD EPYC).", "RPBE single point of a molecule in our DFT code, with a search for lower electronic states (3 atoms): 6 s on 8 vCPUs (AMD EPYC).", "HSE06-D3(BJ) single point of a molecule in our DFT code, with a search for lower electronic states (3 atoms): 16 s on 8 vCPUs (AMD EPYC).", "ωB97M-V single point of a molecule in our DFT code, with a search for lower electronic states (3 atoms): 31 s on 8 vCPUs (AMD EPYC).", "rev-vdW-DF2 single point in our DFT code, with a search for lower electronic states (160 atoms): 580 s on 16 vCPUs (Intel Xeon).", "RPBE single point in our DFT code, with a search for lower electronic states (160 atoms): 149 s on 16 vCPUs (AMD EPYC).", "HSE06-D3(BJ) single point in our DFT code, with a search for lower electronic states (160 atoms): 48 s on one H100.", "ωB97M-V single point in our DFT code, with a search for lower electronic states (160 atoms): 109 s on one H100.", "rev-vdW-DF2 single points on 3 structures in our DFT code, with a search for lower electronic states (163 atoms): 1,625 s on 16 vCPUs (Intel Xeon).", "RPBE single points on 3 structures in our DFT code, with a search for lower electronic states (163 atoms): 556 s on 16 vCPUs (AMD EPYC).", "HSE06-D3(BJ) single points on 3 structures in our DFT code, with a search for lower electronic states (163 atoms): 114 s on one H100.", "ωB97M-V single points on 3 structures in our DFT code, with a search for lower electronic states (163 atoms): 363 s on one H100.", "r²SCAN+rVV10 force constants by finite differences in our DFT code, 4 runs (160 to 163 atoms): 1,091 to 3,381 s each on 16 vCPUs (AMD EPYC, Intel Xeon).", "r²SCAN+rVV10 force constants by finite differences in our DFT code (3 atoms): 42 s on 8 vCPUs (AMD EPYC)."]}